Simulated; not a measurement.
{"formula": "BaSr2F7", "space_group": "C2/m", "property": "magnetocrystalline anisotropy and orbital moments", "method": {"name": "r²SCAN with spin–orbit coupling, by second variation with a local stand-in for r²SCAN's exchange–correlation kernel in the spins' response", "program": "dft", "known_error": "Our tests hardly cover such a crystal, and so don't give its error."}, "notes": ["These values belong to the calculated collinear order, which may well not be the real one, and another order would have others.", "Orbital moments are means over a site's atoms, within atomic spheres, in second variation, and positive where parallel to the atom's spin.", "The finest k-mesh has 240 points, with 193 empty bands and a smearing of 0.05 eV.", "An element's sites are numbered as they come in the structure.", "The remaining notes are on the crystal's structure and ground state.", "Where the moments lie on non-metals, the gap in r²SCAN can be far narrower than a hybrid functional's.", "r²SCAN can choose the wrong magnetic order, or give one to a crystal that really has none."], "caution": "Some of these results are doubtful; see the notes after them.", "structure": {"cell": {"a": 7.273, "b": 4.216, "c": 11.528, "beta": 91.97}, "sites": [["Ba", "2a", 0, 0, 0], ["Sr", "4i", 0.3498, 0, 0.3026], ["F", "2d", 0, 0.5, 0.5], ["F", "4i", 0.0117, 0, 0.2333], ["F", "4i", 0.3075, 0, 0.6391], ["F", "4i", 0.3386, 0, 0.0863]], "relaxed_in": "r²SCAN", "starting_structure": "a calculated one from the Alexandria database"}, "values": {"anisotropy_constant_MJ_per_m3": 0.012, "anisotropy_energy_meV_per_magnetic_atom": 0.013, "easy_axis": "[1 0 −0.52]", "hard_axis": "[403]", "direction_is_clear_of_the_known_error": false, "spin_magnetisation_T": 0.07, "orbital_moments_μB": {"spins along [1 0 −0.52]": {"F1": 0.0, "F3": 0.0}, "spins along b": {"F1": 0.005, "F3": 0.003}}}, "ground_state": {"method": "r²SCAN", "program": "dft", "energy_above_hull_meV_per_atom": 66, "magnetic_order": "ferromagnetic", "kind_of_order_is_decided_in_this_method": false}, "notes_on_the_results": {"notes": ["These values may be far off, even in sign, since it is an insulator in which F's moment isn't that of a d shell.", "Spin–orbit coupling is added to the collinear state by second variation. In r²SCAN the spin moments within atomic spheres are F1 0.55, F3 0.23 μB. Without spin–orbit coupling, and on a rough k-mesh, the gap is about 1.7 eV.", "The easiest direction comes out as [1 0 −0.52]. Spins along b cost 0.0130 meV per magnetic atom more, and along [403], the hardest, 0.0147. The barrier between the first two is K = 0.0118 MJ/m³. K is less than semilocal functionals usually miss by in an insulator, so which direction is easier isn't settled.", "In meV per magnetic atom, the energy along b less that along [1 0 −0.52] is made of +0.0103 from spin–orbit coupling in second variation and +0.0027 from the dipolar fields of every atom's moment, an anion's too (without a sample's shape). Half the change in each element's spin–orbit energy is Ba +0.0000, Sr +0.0005, F +0.0098. That splits what two elements cause together equally between them, and would add up to the first part if second order were exact.", "The anisotropy field 2|K|/M would be 0.45 T and the hardness 1.84, but no field, magnetic hardness or energy product is given as a value, since K's sign isn't settled.", "The anisotropy is for 0 K, and includes the dipolar energy. We haven't tested the orbital moments against measurements. The anisotropy belongs to the distorted crystal, and can be quite different in space group R-3m, with which the relaxation began.", "The remaining notes are on the crystal's structure and ground state.", "The crystal's relaxation began in space group R-3m with 10 atoms in the primitive cell, and didn't keep that symmetry.", "The magnetic order is undecided, since the lowest states are too close to rank with confidence.", "The gap depends on the order: in r²SCAN and on the same k-points, another state, with opposed spins and no net moment, has a gap that is 0.09 eV wider."]}, "run_times": {"this_property": ["r²SCAN single point with force-theorem magnetic anisotropy, 2 runs (20 atoms, 30 k-points, spin-polarised): 37 s and 95 s (240-point k-mesh for the non-self-consistent bands) on 16 vCPUs (AMD EPYC).", "pymatgen, Ewald sums of magnetic dipoles: 1 s on 4 vCPUs (AMD EPYC).", "Together these used 35 vCPU-minutes."]}}